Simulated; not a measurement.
{"formula": "NaVBr4", "space_group": "P-1", "property": "orbital make-up of the electronic states", "method": {"name": "r²SCAN+U+rVV10 (U = 1 eV on V), with Löwdin's projections of the states", "program": "our DFT code", "known_error": "In our tests on eleven compounds of Cr to Ni, VASP's U, which acts on other orbitals than our DFT code's, gave the d states 1 to 9 points more of the valence edge, in one made the lowest empty state another band's, and moved the d states' centre up by up to 0.4 eV and the anion's p down by up to 0.6 in the five where those were compared, while another choice of orbitals often changes a share by 10 to 60% of itself."}, "notes": ["Our DFT code projects the states on free atoms' orbitals, made orthogonal by Löwdin's method, and our own script averages over energy, so counts and shares are approximate.", "A shell's centre is the mean energy of the middle 80% of its filled states, over all its element's atoms, and its marks are the means around their 10% and 90% points. Its count includes its share of the bonds, so a formally empty shell has one too.", "Energies are from the valence-band top, and states are counted down to −17 eV. A shell may have gaps between its marks, so its centre is a mean and needn't be a level. Weight in a distant band can pull a mark far out, and the centre too.", "The U lowers the filled states of the shell that it acts on and raises the empty ones, so these figures depend on its size.", "The shares of the highest filled and the lowest empty state are means over any states that are degenerate with them. Those within 0.3 eV can differ, since a flatter band nearby can outweigh that state.", "The rest of the states lies in shells that aren't named, such as most elements' outer s, or in no orbital, as between the atoms. Most metals' empty p shells aren't projected on, so their neighbours' counts and shares take in part of that weight.", "These states are calculated without spin–orbit coupling, which would split Br 4p.", "The remaining notes are on the crystal's structure and ground state.", "In our tests on five chlorides and bromides, the gap in r²SCAN with a U was up to 1.5 eV too narrow.", "r²SCAN+U+rVV10 can choose the wrong magnetic order, or give one to a crystal that really has none.", "With a U, an order of the d orbitals can distort a crystal far more than it really does."], "caution": "The crystal's structure or ground state is in some doubt; see the notes after the results.", "structure": {"cell": {"a": 3.818, "b": 6.12, "c": 7.06, "alpha": 87.87, "beta": 89.93, "gamma": 88.98}, "sites": [["Na", "1a", 0, 0, 0], ["V", "1f", 0.5, 0, 0.5], ["Br", "2i", 0.0037, 0.2356, 0.6372], ["Br", "2i", 0.4922, 0.2474, 0.2079]], "relaxed_in": "r²SCAN+U+rVV10 (U = 1 eV on V)", "starting_structure": "a calculated one from the Alexandria database"}, "values": {"filled_shells": {"V 3d": {"electrons_per_atom": 3.4, "centre_eV": -1.86, "lower_mark_eV": -3.9, "upper_mark_eV": -0.4}, "Br 4p": {"electrons_per_atom": 5.5, "centre_eV": -2.13, "lower_mark_eV": -3.7, "upper_mark_eV": -0.8}}, "shares_within_0.3_eV_of_the_valence_band_top_percent": {"Br 4p": 53, "V 3d": 45, "the rest": 1}, "shares_within_0.3_eV_of_the_conduction_band_bottom_percent": {"V 3d": 83, "Br 4p": 15, "the rest": 1}, "shares_of_the_highest_filled_state_percent": {"Br 4p": 56, "V 3d": 43, "the rest": 1}, "shares_of_the_lowest_empty_state_percent": {"V 3d": 86, "Br 4p": 12, "the rest": 2}, "other_spins_edge_below_the_valence_band_top_eV": 0.4, "other_spins_edge_above_the_conduction_band_bottom_eV": 1.3, "top_and_bottom_have_opposite_spins": false}, "ground_state": {"method": "r²SCAN+U+rVV10", "program": "our DFT code", "energy_above_hull_meV_per_atom": 36, "magnetic_order": "ferromagnetic", "kind_of_order_is_decided_in_this_method": false}, "notes_on_the_results": {"notes": ["The remaining notes are on the crystal's structure and ground state.", "The crystal's relaxation began in space group P2/m with 6 atoms in the primitive cell, and didn't keep that symmetry.", "The magnetic order is undecided, since the lowest states are too close to rank with confidence.", "The gap depends on the order: in r²SCAN+U+rVV10 and on the same k-points, another state, with opposed spins and no net moment, has a gap that is 0.05 eV wider.", "The electrons with a U may settle in several states, and this is the lowest that a search found in this cell."]}, "run_times": {"this_property": ["Our DFT code, r²SCAN+U+rVV10 single point with density of states (6 atoms, 112 k-points, 1,080-point k-mesh for the density of states, spin-polarised): 53 s on 16 vCPUs (Intel Xeon)."]}}